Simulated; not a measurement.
{"formula": "RuIr3Si2", "space_group": "Pmc2_1", "property": "electric field gradients and quadrupole couplings", "method": {"name": "r²SCAN", "program": "dft", "known_error": "These runs use's own PAW data, which differ from the ground state's."}, "notes": ["The gradients are for atoms at rest. Vzz is the tensor's principal value of largest size. A coupling is the size of eQVzz/h, for the isotope's tabulated quadrupole moment Q (Stone, IAEA, INDC(NDS)-0833, 2021). A site's number counts its element's sites in the structure's order.", "Spin–orbit coupling is left out, which can move the gradients at and beside Ir. In our tests it moved some heavy elements' by next to nothing, and Bi's in Bi₂Se₃ by over half."], "caution": "Some of these results are doubtful; see the notes after them.", "structure": {"cell": {"a": 3.982, "b": 7.557, "c": 5.313}, "sites": [["Ru", "2a", 0, 0.0463, 0], ["Ir", "2a", 0, 0.3249, 0.3586], ["Ir", "2b", 0.5, 0.1794, 0.6844], ["Ir", "2b", 0.5, 0.4523, 0.045], ["Si", "2a", 0, 0.3466, 0.8159], ["Si", "2b", 0.5, 0.1415, 0.2364]], "relaxed_in": "r²SCAN", "starting_structure": "a calculated one from the Alexandria database"}, "values": {"sites": {"Ru": {"Vzz_1e21_V_per_m2": 2.58, "asymmetry": 0.53, "isotope": "101Ru", "quadrupole_coupling_size_MHz": 28.8, "highest_NQR_line_MHz": 8.22}, "Ir1": {"Vzz_1e21_V_per_m2": 4.96, "asymmetry": 0.75, "Vzz_axis": "at 15° to its shortest bond (to Si)", "isotope": "191Ir", "quadrupole_coupling_size_MHz": 97.8, "highest_NQR_line_MHz": 53.2}, "Ir2": {"Vzz_1e21_V_per_m2": -4.45, "asymmetry": 0.88, "Vzz_axis": "along a", "isotope": "191Ir", "quadrupole_coupling_size_MHz": 87.8, "highest_NQR_line_MHz": 49.2}, "Ir3": {"Vzz_1e21_V_per_m2": 5.15, "asymmetry": 0.34, "Vzz_axis": "at 56° to its shortest bond (to Si)", "isotope": "191Ir", "quadrupole_coupling_size_MHz": 102, "highest_NQR_line_MHz": 51.8}, "Si1": {"Vzz_1e21_V_per_m2": 1.89, "asymmetry": 0.5}, "Si2": {"Vzz_1e21_V_per_m2": 2.48, "asymmetry": 0.22}}}, "ground_state": {"method": "r²SCAN", "program": "dft", "energy_above_hull_meV_per_atom": 67, "magnetic_order": "none"}, "notes_on_the_results": {"notes": ["By Löwdin's projections in the DFT code, Ir1's d orbitals hold 8.05 electrons, and dxy + dx²−y² − (dxz + dyz)/2 − dz² is −0.01, with z along the axis of Vzz; Ir2's d orbitals hold 8.06 electrons, and dxy + dx²−y² − (dxz + dyz)/2 − dz² is +0.02, with z along the axis of Vzz; Ir3's d orbitals hold 8.02 electrons, and dxy + dx²−y² − (dxz + dyz)/2 − dz² is −0.02, with z along the axis of Vzz. These counts move charge from anions to cations, so they compare only between sites with like neighbours, and to about 0.03 electron. A positive imbalance makes Vzz more positive, but uneven p orbitals, which aren't counted, often outweigh it.", "The gradient at Ir1, Ir2 and Ir3 is less sure than the known error says.", "At Ru, Si1 and Si2, a coarser mesh of k-points may change the gradient by up to a quarter, or by 0.04 × 10²¹ V/m² where it is small.", "Where the asymmetry is near 1, Vzz's sign and axis say little."]}, "run_times": {"this_property": ["r²SCAN single point with electric field gradients (12 atoms, 1,188 k-points): 2.5 min on 4 vCPUs (Intel Xeon).", "r²SCAN single point with electric field gradients on a coarser k-mesh as a check (12 atoms, 560 k-points): 34 s on 4 vCPUs (Intel Xeon).", "r²SCAN single point (12 atoms, 560 k-points): 60 s on 4 vCPUs (AMD EPYC).", "Together these used 16 vCPU-minutes."]}}